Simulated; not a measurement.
{"material": "amorphous In₂O₃", "defect": "Ta in place of In", "method": "These results are calculated by density functional theory, in the hybrid HSE06 unless a key names another functional. The film is modelled by 6 periodic cells, with no surface, which were chosen from 8 for a low energy and a wide gap. First the learned potential PET-MAD-S 1.6 quenched them from the melt at about 60 K/ps, with springs to keep hot anions from pairing. r²SCAN then aged each by keeping whichever of over 100 local disturbances lowered it, and r²SCAN+rVV10 relaxed it to zero stress. Plain r²SCAN then relaxed its atoms once more. Each site is a random In atom of a cell. The film only relaxes about the defect, and isn't melted or annealed with it, so an impurity that was there during growth may be bonded otherwise. Our plane-wave PAW DFT code relaxed each charge at fixed volume and spin, first in r²SCAN (500 eV) from distorted starts and from the neighbouring charges' structures, and then in HSE06 (450 eV) from the best of those, at the k-point (¼, ¼, ¼), with Γ too for the band edges. Spin–orbit coupling and zero-point motion are left out. Charged cells have Kumagai and Oba's correction, and vertical levels that of Gake et al., both in our own code, with the film's dielectric constants from perturbation theory in r²SCAN, at Γ in one to three of its cells.", "known_error": "In our tests, mostly on vacancies, H and main-group guests in oxides and nitrides, a site's thermodynamic level in HSE06 moved by 0.05 eV in VASP at the same structures (root mean square), by 0.2 in a cell four times as large, and by 0.2 with 60% more starts, which moved a mean of six sites by 0.1. Most hardly moved, and a few by 1 eV or more. Those starts moved HSE06's vertical levels by 0.4 eV, and formation energies in both HSE06 and r²SCAN by 0.2, apart from two sites in Si₃N₄. Where we compared them, HSE06's gaps of such cells lay from about 1.5 eV under measured ones (SiO₂ and AlN) to about 1 over (Nb₂O₅), so whether a level near an edge is in a real film's gap isn't settled.", "check_against_measurements": "In HSE06, eleven vertical levels in amorphous oxides were 0.9 eV from measured absorption, photoemission and detrapping energies (root mean square), which misses our bar of 0.6, though an absorption also has the attraction that these leave out. The error in a change was 1.2 eV, against 2.1 for predicting none. HSE06's thermodynamic levels in two silicate glasses failed against redox potentials in melts: under 80% of pairs were in order, and changes were worse than predicting none. A melt compensates each charge and these cells don't, and the errors follow the defect's charge, by about 1 eV for each unit.", "definitions": "A level is the Fermi level at which two relaxed charges are equal in energy, whatever barrier lies between them. A vertical level keeps the atoms of its first charge, and has no attraction between electron and hole. Each method's edges are its own highest filled and lowest empty levels of the same cell with nothing added. They can be tail states, and they and the film's own traps can lie on the miscoordinated atoms that a fast quench leaves. U is the level at which a charge gains an electron less that at which it loses one. It is given only at sites where every carrier is on or beside the defect, and the spin on the Ta changes in both steps with no bond between anions made or broken, so its mean needn't be the difference of the mean levels. A carrier counts as spread if under about half of it lies in a sphere of 15 atoms' volume. So small a cell can't hold a shallow, hydrogen-like state. A state with no unpaired electron is spin-restricted. Each method has its own state of each charge, which is the lowest that it found, except that one with a spread carrier has to be 0.7 eV lower to count, and one with a carrier trapped elsewhere 0.5 eV. Charges that weren't tried can be lower, as the film itself can trap further carriers. A bond is any contact within 0.45 Å of the covalent radii's sum that no third atom bridges at over 80°. Formation energies have the Fermi level at the method's own valence edge, and exchange atoms with bcc Ta and tetragonal In. They leave out what the glass itself gained, where undoing the defect shows a gain. If the Ta held all the change, its formal valence would be the charge plus 3.", "charges_tried": ["+2", "+1", "0", "−1"], "sites": 6, "levels": [{"charges": "+2/+1", "above_valence_edge_in_hse06_ev": null, "below_conduction_edge_in_hse06_ev": null, "above_valence_edge_by_site_in_hse06_ev": [null, null, null, null, null, null], "notes_on_hse06": ["At all 6 sites there is no value, as a carrier is spread over the cell at charge +1."]}, {"charges": "+1/0", "above_valence_edge_in_hse06_ev": null, "below_conduction_edge_in_hse06_ev": null, "above_valence_edge_by_site_in_hse06_ev": [null, null, null, null, null, null], "notes_on_hse06": ["At 5 of the 6 sites there is no value, as a carrier is spread over the cell at charge +1 and 0.", "At 1 of the 6 sites there is no value, as a carrier is spread over the cell at charge +1."]}, {"charges": "0/−1", "above_valence_edge_in_hse06_ev": null, "below_conduction_edge_in_hse06_ev": null, "above_valence_edge_by_site_in_hse06_ev": [null, null, null, null, null, null], "notes_on_hse06": ["At 4 of the 6 sites there is no value, as a carrier is spread over the cell at charge 0 and −1.", "At 1 of the 6 sites there is no value, as a carrier is spread over the cell at charge 0.", "At 1 of the 6 sites there is no value, as a carrier is spread over the cell at charge −1."]}, {"charges": "+2/0", "above_valence_edge_in_hse06_ev": {"mean": 2.67, "sites": 1}, "below_conduction_edge_in_hse06_ev": {"mean": -0.76, "sites": 1}, "above_valence_edge_by_site_in_hse06_ev": [null, null, null, null, null, 2.67], "notes_on_hse06": ["At 5 of the 6 sites there is no value, as a carrier is spread over the cell at charge 0.", "At 1 of the 6 sites it lies above the conduction edge, so charge 0 is at best metastable.", "At 1 of the 6 sites a carrier lies mainly on the film's atoms beyond the defect's first neighbours at charge 0, in a trap that the film has anyway or that the defect made."]}], "states_in_hse06": [{"charge": "+2", "sites_where_it_is_the_lowest_of_the_charges_tried_somewhere_in_the_gap": 6, "sites_by_unpaired_electrons": {"0": 6}, "bonds_of_the_added_Ta": {"O": {"mean_number": 5.7, "mean_length_angstrom": 1.99}}, "formation_energy_in_r2scan_ev": {"mean": -7.65, "standard_deviation": 0.56, "sites": 6}}, {"charge": "+1", "sites_by_where_its_carriers_lie": {"some spread over the cell": 6}, "sites_where_it_is_the_lowest_of_the_charges_tried_somewhere_in_the_gap": 0}, {"charge": "0", "sites_by_where_its_carriers_lie": {"some spread over the cell": 5, "some trapped elsewhere in the film": 1}, "sites_where_it_is_the_lowest_of_the_charges_tried_somewhere_in_the_gap": 0, "sites_by_unpaired_electrons": {"0": 1}, "bonds_of_the_added_Ta": {"O": {"mean_number": 6.0, "mean_length_angstrom": 1.99}}}, {"charge": "−1", "sites_by_where_its_carriers_lie": {"some spread over the cell": 5, "some trapped elsewhere in the film": 1}, "sites_where_it_is_the_lowest_of_the_charges_tried_somewhere_in_the_gap": 0, "sites_by_unpaired_electrons": {"1": 1}, "sites_by_element_with_most_spin": {"In": 1}, "spin_on_the_added_Ta_where_the_state_has_unpaired_electrons": {"mean": 0.0, "sites": 1}, "bonds_of_the_added_Ta": {"O": {"mean_number": 5.0, "mean_length_angstrom": 1.94}}}], "film": {"cells": 6, "atoms_in_a_cell": {"In": 42, "O": 63}, "atoms_of_all_its_cells_by_number_of_bonds_in_r2scan": {"In": {"4": 3, "5": 90, "6": 153, "7": 6}, "O": {"3": 90, "4": 288}}, "density_in_r2scan_rvv10_g_per_cm3": 7.04, "static_dielectric_constant_in_r2scan": 15.31, "electronic_dielectric_constant_in_r2scan": 4.63, "gap_in_hse06_ev": 2.12, "gap_in_r2scan_ev": 1.12, "cells_found_to_trap_one_hole_stably_with_nothing_added_in_hse06": "6 of 6", "level_of_that_hole_above_valence_edge_in_hse06_ev": {"mean": 0.68, "standard_deviation": 0.09, "sites": 6}, "cells_found_to_trap_one_electron_stably_with_nothing_added_in_hse06": "0 of 6"}, "run_times": ["a batch of r²SCAN relaxations in our DFT code, 84 runs (105 atoms): 16 to 741 s each on 16 vCPUs (AMD EPYC).", "a batch of r²SCAN single points in our DFT code, 6 runs (105 atoms): 11 to 14 s each on 16 vCPUs (AMD EPYC).", "a batch of HSE06 relaxations in our DFT code, 42 runs (105 atoms): 86 to 1,646 s each on 16 vCPUs (AMD EPYC, Intel Xeon).", "a batch of HSE06 single points in our DFT code, 6 runs (105 atoms): 35 to 50 s each on 16 vCPUs (AMD EPYC)."]}